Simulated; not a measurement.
{"formula": "CaSeO4", "space_group": "I4_1/amd", "property": "electric field gradients and quadrupole couplings", "method": {"name": "r²SCAN", "program": "dft", "known_error": "In our tests on 74 crystals, 83 quadrupole couplings of various elements lay typically 10% from the measured ones, and within 25% four times in five, though small ones can be far off."}, "notes": ["The gradients are for atoms at rest. Vzz is the tensor's principal value of largest size. A coupling is the size of eQVzz/h, for the isotope's tabulated quadrupole moment Q (Stone, IAEA, INDC(NDS)-0833, 2021).", "The remaining notes are on the crystal's structure and ground state.", "The gap in r²SCAN is typically 20 to 30% too narrow, by our tests."], "structure": {"origin_choice": 2, "cell": {"a": 7.219, "c": 6.324}, "sites": [["Ca", "4a", 0, 0.75, 0.125], ["Se", "4b", 0, 0.25, 0.375], ["O", "16h", 0, 0.072, 0.2129]], "relaxed_in": "r²SCAN", "starting_structure": "a calculated one from the Open Quantum Materials Database"}, "values": {"sites": {"Ca": {"Vzz_1e21_V_per_m2": -0.83, "asymmetry": 0.0, "isotope": "43Ca", "quadrupole_coupling_size_MHz": 0.82, "highest_NQR_line_MHz": 0.176}, "Se": {"Vzz_1e21_V_per_m2": -0.5, "asymmetry": 0.0}, "O": {"Vzz_1e21_V_per_m2": 17.4, "asymmetry": 0.02, "Vzz_axis": "towards a neighbouring Se", "isotope": "17O", "quadrupole_coupling_size_MHz": 10.8, "highest_NQR_line_MHz": 3.23}}}, "ground_state": {"method": "r²SCAN", "program": "dft", "energy_above_hull_meV_per_atom": 0, "magnetic_order": "none"}, "notes_on_the_results": {"notes": ["Among the atoms of O, Vzz lies along 4 different directions.", "By Löwdin's projections, O's p orbital along the axis of Vzz holds 1.38 electrons, and the two across it 1.80 each on average. These counts move charge from anions to cations, so they compare only between sites with like neighbours, and to about 0.03 electron. In our tests such counts followed large changes of a gradient, but not always those of about 10%."]}, "run_times": {"this_property": ["r²SCAN single point with electric field gradients (12 atoms, 6×6×6 k-mesh): 10 s on 4 vCPUs (AMD EPYC).", "r²SCAN single point (12 atoms, 6×6×6 k-mesh): 10 s on 4 vCPUs (AMD EPYC).", "Together these used 80 vCPU-seconds."]}}